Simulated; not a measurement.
{"material": "amorphous N₅₅Si₄₅ at 2.805 g/cm³", "nominal_atomic_percent": {"N": 55.0, "Si": 45.0}, "how_its_cells_were_made": "Learned potentials (NEPs) cooled 6 melts of about 100 atoms (starting temperature 4600 to 5300 K) at 9.3 to 35 K/ps, at the stated density. Of several coolings of each, the amorphous one of lowest energy was annealed by the learned potential PET-MAD. The amorphous ones were 2 from NEP89 and 3 from the NEP fitted to PBEsol. VASP, in r²SCAN+rVV10 without spin, then relaxed each glass's atoms at 0 K. Springs hindered gas molecules from forming while it was hot. The density is an input. So fast a quench leaves far more dangling bonds than a real film has, and the composition may really crystallise or unmix.", "remarks": ["Some of these results are doubtful; see the notes after them."], "cell": "Number 3 of 5. One cell's values scatter about the glass's.", "atoms_in_the_cell": {"N": 54, "Si": 44}, "structure": {"method": "A learned potential's quench, last relaxed in r²SCAN+rVV10 by our DFT code.", "cubic_cell_side_angstrom": 10.565, "positions_angstrom": {"N": [[6.38, 7.73, 3.8], [6.53, 8.91, 6.24], [6.91, 5.98, 5.91], [5.05, 9.63, 9.23], [8.39, 6.26, 9.99], [0.05, 9.89, 3.83], [6.56, 7.4, 8.32], [5.52, 4.79, 8.11], [2.71, 6.18, 4.87], [1.45, 2.6, 8.38], [6.9, 1.99, 2.48], [0.26, 10.11, 8.19], [4.22, 6.65, 9.64], [1.93, 4.72, 3.07], [2.01, 5.98, 0.51], [10.06, 1.78, 6.79], [4.96, 4.92, 4.35], [4.27, 7.62, 6.96], [2.38, 0.89, 10.33], [5.44, 10.47, 4.03], [8.63, 3.48, 0.72], [0.03, 7.37, 8.92], [2.46, 8.49, 8.8], [8.3, 3.86, 6.95], [8.91, 8.07, 2.58], [2.08, 0.02, 2.53], [1.26, 7.56, 6.51], [5.92, 4.07, 0.41], [3.41, 3.82, 9.9], [10.44, 6.46, 4.39], [5.94, 2.92, 6.18], [0.96, 3.26, 0.57], [9.65, 1.47, 9.64], [3.11, 3.2, 5.93], [1.16, 1.92, 4.26], [7.01, 1.18, 10.47], [6.95, 5.66, 2.62], [9.91, 1.54, 2.11], [6.51, 7.38, 0.79], [4.14, 6.27, 2.1], [4.25, 2.33, 3.76], [10.19, 5.59, 1.8], [4.65, 0.69, 1.23], [7.46, 1.15, 7.62], [3.3, 8.78, 0.81], [8.33, 9.26, 9.37], [1.42, 7.76, 2.56], [0.58, 4.14, 5.94], [2.95, 9.04, 4.8], [8.86, 2.2, 4.71], [5.11, 1.99, 8.9], [4.78, 0.18, 6.7], [9.04, 8.03, 6.81], [2.1, 5.45, 8.16]], "Si": [[2.02, 10.09, 8.19], [5.33, 1.2, 2.83], [7.38, 7.53, 6.76], [5.06, 3.65, 9.45], [5.08, 6.5, 8.14], [3.85, 8.43, 9.79], [3.53, 5.47, 3.5], [7.32, 7.36, 2.36], [1.95, 3.82, 7.19], [9.71, 4.92, 6.96], [1.67, 9.19, 3.53], [9.71, 8.79, 8.36], [5.35, 0.67, 10.14], [10.51, 2.46, 5.3], [4.67, 3.4, 5.08], [0.18, 1.34, 8.27], [5.24, 9.19, 7.39], [2.83, 1.86, 4.74], [0.61, 0.8, 3.03], [2.89, 7.6, 5.8], [2.91, 5.44, 9.73], [6.64, 9.27, 4.56], [2.17, 2.55, 10.0], [5.73, 5.74, 1.31], [3.98, 10.48, 5.13], [1.22, 5.36, 4.55], [10.34, 7.04, 2.74], [9.99, 2.38, 0.58], [2.73, 7.27, 1.48], [8.44, 1.41, 3.16], [10.22, 7.0, 6.04], [7.41, 7.68, 9.86], [1.53, 7.2, 8.15], [8.87, 9.62, 3.58], [6.3, 6.04, 4.25], [3.02, 10.56, 1.07], [8.14, 0.58, 9.31], [9.89, 5.79, 9.12], [8.4, 2.14, 6.52], [5.74, 1.53, 7.32], [6.69, 4.43, 6.83], [1.16, 4.77, 1.47], [7.07, 2.76, 0.88], [9.16, 5.11, 0.49]]}}, "density": {"method": "It's an input.", "g_per_cm3": 2.8}, "pressure": {"method": "The static pressure at that density, in r²SCAN+rVV10 by our DFT code.", "known_error": "It was within 1.5 GPa of VASP's in 19 films. It depends on the quench, and isn't a prediction of a deposited film's stress.", "caution": "Some of these results are doubtful; see the notes after them.", "gpa": -10.2, "notes_on_the_results": {"caution": ["At this density the quenched network is strongly stretched, so the values below aren't those of a film that is free of stress."]}}, "thermal_conductivity": {"method": "Calculated by the harmonic theory of Allen and Feldman, in r²SCAN+rVV10 without spin, by our plane-wave PAW DFT code. That relaxed the cell's atoms again at its volume, to 0.003 eV/Å, and found its force constants by perturbation theory, at 500 eV and the k-point (¼, ¼, ¼). They were interpolated to 4×4×4 wavevectors, with the long-ranged forces of the Born charges. A mode's diffusivity sums its couplings to the others by the heat flux, and we gave that sum's delta function a Gaussian's standard deviation of 1.8 meV, which is four spacings of the lower half of the modes. The modes have Bose–Einstein statistics, and the structure is frozen at every temperature. Anharmonicity, the long free paths of sound waves, any electrons' heat and a film's interfaces are left out.", "known_error": "It failed its check, and can read far too low. For 17 films of silicon nitride, silicon and carbon at room temperature, it gave a median 0.7 of the measured value, and 0.4 to 1.0 for eight in ten. It told them apart no better than one constant does. Hydrogenated silicon came out at a third of the measured value, and a bulk diamond-like carbon at under a tenth. Three carbon films read 0.8 to 1.5 at room temperature, and 0.4 to 0.9 at 100 K.", "cautions": ["Some of these results are doubtful; see the notes after them."], "at_300_k_w_per_m_k": 1.38, "along_x_y_and_z_at_300_k_w_per_m_k": [1.49, 1.37, 1.28], "by_temperature_w_per_m_k": {"100 K": 0.5, "150 K": 0.817, "200 K": 1.06, "250 K": 1.24, "300 K": 1.38, "400 K": 1.56, "500 K": 1.67, "600 K": 1.73}, "notes_on_the_results": {"cautions": ["In this cell, the Bragg reflections are near or over our limit for a glass, so there may be some crystalline order.", "In this cell, halving or doubling the Gaussian changes the value at 100 K by 20%."]}}, "dielectric_response": {"method": "Perturbation theory in r²SCAN+rVV10 by our DFT code, on a shifted 2×2×2 mesh, with the ions' part from the harmonic modes at Γ. One soft mode can dominate that part in a cell.", "known_error": "These weren't checked against measurements, and defect levels in a quenched cell's gap can inflate them. In 16 cells the electronic constant was a median 7% above that of a method in VASP, and the static one 11%.", "electronic_dielectric_constant": 4.57, "static_dielectric_constant": 9.15, "mean_born_charges_e": {"N": -2.55, "Si": 3.13}}, "notes_on_the_results": {"remarks": ["1 of the 6 melts ended with crystallites or stacked layers, and is left out."]}, "run_times": ["r²SCAN+rVV10 relaxation, perturbation theory with a field and Allen–Feldman sums in our DFT code (98 atoms): 468 s on 16 vCPUs (AMD EPYC)."]}